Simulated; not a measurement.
{"formula": "Gd6NiCl10", "space_group": "P-1", "property": "electric field gradients and quadrupole couplings", "method": {"name": "r²SCAN+rVV10", "program": "our DFT code", "known_error": "In our tests on 74 crystals, none a known magnet or with a U, 83 quadrupole couplings lay typically 10% from the measured ones, but small ones can be far off, and in four salts with nearly degenerate d orbitals Fe's Mössbauer splittings were mostly 1.6 to 3 times too large."}, "notes": ["The gradients are for atoms at rest. Vzz is the tensor's principal value of largest size. A coupling is the size of eQVzz/h, for the isotope's tabulated quadrupole moment Q (Stone, IAEA, INDC(NDS)-0833, 2021). A site's number counts its element's sites in the structure's order.", "Spin–orbit coupling is left out, which can move the gradients at and beside Gd. In our tests it moved some heavy elements' by next to nothing, and Bi's in Bi₂Se₃ by over half.", "The gradient at Ni is less sure than the known error says. In our repeats of gradients over 0.3 × 10²¹ V/m² that passed our other checks, our DFT code's and VASP's sizes differed by over a quarter at 17 of 48 sites of Ni and 12 of 44 of Ir, against 4% of all others.", "The gradient at Gd1, Gd2 and Gd3 is less sure than the known error says: in our tests on three metals, Gd's was 0.4 to 1.6 times the measured one.", "The gradients are those of the magnetic state, whose order, uneven filling of the orbitals or slight distortion can give a site a gradient or an asymmetry that the structure's symmetry forbids. Where it makes a site's atoms differ, the largest is given. An NQR line leaves out the hyperfine field of that order, which would split it.", "The remaining notes are on the crystal's structure and ground state.", "r²SCAN+rVV10 can choose the wrong magnetic order, or give one to a crystal that really has none."], "caution": "Some of these results are doubtful; see the notes after them.", "values": {"sites": {"Gd1": {"Vzz_1e21_V_per_m2": -13.3, "asymmetry": 0.46, "isotope": "155Gd", "quadrupole_coupling_size_MHz": 408, "highest_NQR_line_MHz": 211}, "Gd2": {"Vzz_1e21_V_per_m2": -15.4, "asymmetry": 0.59, "isotope": "155Gd", "quadrupole_coupling_size_MHz": 473, "highest_NQR_line_MHz": 250}, "Gd3": {"Vzz_1e21_V_per_m2": -15.2, "asymmetry": 0.56, "isotope": "155Gd", "quadrupole_coupling_size_MHz": 466, "highest_NQR_line_MHz": 245}, "Ni": {"Vzz_1e21_V_per_m2": 1.8, "asymmetry": 0.38, "isotope": "61Ni", "quadrupole_coupling_size_MHz": 7.06, "highest_NQR_line_MHz": 3.62}, "Cl1": {"Vzz_1e21_V_per_m2": -4.64, "asymmetry": 0.81, "Vzz_axis": "at 85° to its shortest bond (to Gd)", "isotope": "35Cl", "quadrupole_coupling_size_MHz": 9.17, "highest_NQR_line_MHz": 5.06}, "Cl2": {"Vzz_1e21_V_per_m2": -1.31, "asymmetry": 1.0, "isotope": "35Cl", "quadrupole_coupling_size_MHz": 2.59, "highest_NQR_line_MHz": 1.5}, "Cl3": {"Vzz_1e21_V_per_m2": -4.58, "asymmetry": 0.83, "Vzz_axis": "at 85° to its shortest bond (to Gd)", "isotope": "35Cl", "quadrupole_coupling_size_MHz": 9.06, "highest_NQR_line_MHz": 5.02}, "Cl4": {"Vzz_1e21_V_per_m2": -2.17, "asymmetry": 0.28, "Vzz_axis": "at 84° to its shortest bond (to Gd)", "isotope": "35Cl", "quadrupole_coupling_size_MHz": 4.28, "highest_NQR_line_MHz": 2.17}, "Cl5": {"Vzz_1e21_V_per_m2": 2.24, "asymmetry": 0.93, "Vzz_axis": "towards a neighbouring Gd", "isotope": "35Cl", "quadrupole_coupling_size_MHz": 4.43, "highest_NQR_line_MHz": 2.51}}}, "structure": {"cell": {"a": 7.04, "b": 8.78, "c": 8.751, "alpha": 110.89, "beta": 97.14, "gamma": 107.52}, "sites": [["Gd", "2i", 0.0158, 0.6828, 0.8878], ["Gd", "2i", 0.1325, 0.0458, 0.7484], ["Gd", "2i", 0.3782, 0.1525, 0.1992], ["Ni", "1a", 0, 0, 0], ["Cl", "2i", 0.0949, 0.3699, 0.834], ["Cl", "2i", 0.1922, 0.7276, 0.6318], ["Cl", "2i", 0.2603, 0.0751, 0.4598], ["Cl", "2i", 0.3844, 0.4802, 0.2842], ["Cl", "2i", 0.4445, 0.8248, 0.0764]], "relaxed_in": "r²SCAN+rVV10", "starting_structure": "a guess, made by putting other elements into another crystal's structure, and relaxing or resizing it with learned potentials"}, "ground_state": {"method": "r²SCAN+rVV10", "program": "our DFT code", "energy_above_hull_meV_per_atom": 5, "magnetic_order": "antiferromagnetic"}, "notes_on_the_results": {"notes": ["By Löwdin's projections, Cl1's p orbital along the axis of Vzz holds 1.88 electrons, and the two across it 1.79 each on average; Cl3's p orbital along the axis of Vzz holds 1.87 electrons, and the two across it 1.78 each on average; Cl5's p orbital along the axis of Vzz holds 1.77 electrons, and the two across it 1.82 each on average. These counts move charge from anions to cations, so they compare only between sites with like neighbours, and to about 0.03 electron. In our tests an imbalance of under 0.2 electron followed the gradient poorly.", "Where the asymmetry is near 1, Vzz's sign and axis say little.", "The remaining notes are on the crystal's structure and ground state.", "At its size, the gap in r²SCAN+rVV10 is typically 20 to 40% too narrow, by our tests, and can be under half the real one."]}, "run_times": {"this_property": ["Our DFT code, r²SCAN+rVV10 single point with electric field gradients (17 atoms, 96 k-points, spin-polarised): 3.0 min on 16 vCPUs (AMD EPYC).", "Our DFT code, r²SCAN+rVV10 single point (17 atoms, 96 k-points, spin-polarised): 3.1 min on 16 vCPUs (AMD EPYC).", "Together these used 97 vCPU-minutes."]}}